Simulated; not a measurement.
{"formula": "Zr3BiTe", "space_group": "P2_1/m", "property": "orbital make-up of the electronic states", "method": {"name": "r²SCAN+rVV10, with Löwdin's projections of the states", "program": "our DFT code", "known_error": "In our tests on 61 crystals, our DFT code and VASP agreed within 0.05 eV on a centre and 1 point on a share nine times in ten, but another choice of orbitals often changes a share by 10 to 60% of itself, and typically moves a centre by 0.1 eV, or by 0.3 for an early metal's d and 0.7 for a metal's p."}, "notes": ["Our DFT code projects the states on free atoms' orbitals, made orthogonal by Löwdin's method, and our own script averages over energy, so counts and shares are approximate.", "A shell's centre is the mean energy of the middle 80% of its filled states, over all its element's atoms, and its marks are the means around their 10% and 90% points. Its count includes its share of the bonds, so a formally empty shell has one too.", "Energies are from the Fermi level, and states are counted down to −17 eV. A shell may have gaps between its marks, so its centre is a mean and needn't be a level. Weight in a distant band can pull a mark far out, and the centre too.", "Densities of states are of both spins, and are converged to about 5%, except beside narrow peaks and in dips. Those at the Fermi level are averaged over about 0.1 eV, so beside a steep edge they take in its tail.", "The rest of the states lies in shells that aren't named, such as most elements' outer s, or in no orbital, as between the atoms. Most metals' empty p shells aren't projected on, so their neighbours' counts and shares take in part of that weight.", "These states are calculated without spin–orbit coupling, which would split Bi 6p and Te 5p."], "values": {"filled_shells": {"Zr 4d": {"electrons_per_atom": 3.2, "centre_eV": -1.71, "lower_mark_eV": -5.3, "upper_mark_eV": -0.3}, "Bi 6s": {"electrons_per_atom": 1.6, "centre_eV": -11.51, "lower_mark_eV": -11.9, "upper_mark_eV": -9.5}, "Bi 6p": {"electrons_per_atom": 3.6, "centre_eV": -3.21, "lower_mark_eV": -5.0, "upper_mark_eV": -1.5}, "Te 5s": {"electrons_per_atom": 1.7, "centre_eV": -12.25, "lower_mark_eV": -12.7, "upper_mark_eV": -9.7}, "Te 5p": {"electrons_per_atom": 4.3, "centre_eV": -4.01, "lower_mark_eV": -5.3, "upper_mark_eV": -2.2}}, "states_at_the_fermi_level_per_eV_per_atom": 0.57, "mean_states_per_eV_per_atom_in_ranges_from_the_fermi_level": {"−1.5 to 0 eV": 0.93, "−0.3 to 0 eV": 0.86, "0 to 0.3 eV": 0.39, "0 to 1.5 eV": 0.64}, "shares_at_the_fermi_level_percent": {"Zr 4d": 86, "Bi 6p": 4, "Te 5p": 3, "Bi 6s": 1, "the rest": 6}, "states_at_the_fermi_level_per_eV_per_atom_of_its_element": {"Zr 4d": 0.82, "Bi 6s": 0.014, "Bi 6p": 0.12, "Te 5s": 0.008, "Te 5p": 0.082}}, "structure": {"cell": {"a": 7.502, "b": 3.897, "c": 8.409, "beta": 91.26}, "sites": [["Zr", "2e", 0.005, 0.25, 0.3449], ["Zr", "2e", 0.1367, 0.25, 0.9317], ["Zr", "2e", 0.5604, 0.25, 0.1601], ["Bi", "2e", 0.7413, 0.25, 0.8184], ["Te", "2e", 0.2839, 0.25, 0.6003]], "relaxed_in": "r²SCAN+rVV10", "starting_structure": "a calculated one from the Alexandria database"}, "ground_state": {"method": "r²SCAN+rVV10", "program": "our DFT code", "energy_above_hull_meV_per_atom": 20, "magnetic_order": "none"}, "notes_on_the_results": {"notes": ["Within 1.5 eV of the Fermi level the density of states, per eV and atom and averaged over about 0.1 eV, is highest (1.61) at −1.10 eV. It stays above half of that from −1.28 to −0.68 eV. Within 1.5 eV of the Fermi level it is lowest (0.15) at the lower end of that range."]}, "run_times": {"this_property": ["Our DFT code, r²SCAN+rVV10 single point with density of states (10 atoms, 225 k-points, 1,224-point k-mesh for the density of states): 42 s on 16 vCPUs (AMD EPYC)."]}}